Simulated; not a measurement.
{"formula": "AuTeSe", "space_group": "P2/c", "property": "band gap", "method": {"name": "HSE06, without phonons or spin–orbit coupling, but for the values that name the coupling", "program": "dft", "known_error": "In our tests HSE06 closed several narrow gaps, of up to 0.3 eV, and an optical one of 0.75 eV. A zero can also be false where the real crystal has a lower symmetry."}, "notes": ["The calculation keeps the crystal's symmetry, so it could miss a gap that needs orbitals or charges to order, or atoms to pair."], "structure": {"cell": {"a": 8.505, "b": 4.323, "c": 9.809, "beta": 124.49}, "sites": [["Au", "2a", 0, 0, 0], ["Au", "2f", 0.5, 0.4622, 0.25], ["Te", "4g", 0.3117, 0.0352, 0.8109], ["Se", "4g", 0.1918, 0.3969, 0.9612]], "relaxed_in": "r²SCAN+rVV10", "starting_structure": "a calculated one, made by putting other elements into a structure from the Materials Project or the Crystallography Open Database and relaxing it with the learned potential PET-OMat"}, "values": {"band_gap_eV": 0.0, "band_gap_with_spin_orbit_eV": 0.0}, "ground_state": {"method": "r²SCAN+rVV10", "program": "dft", "energy_above_hull_meV_per_atom": 41, "band_gap_eV": 0.0, "band_gap_with_spin_orbit_eV": 0.0, "magnetic_order": "none"}, "notes_on_the_results": {"notes": ["The valence and conduction bands overlap, by at least 0.16 eV.", "When HSE06 is made self-consistent with spin–orbit coupling, any gap is still under 0.05 eV."]}, "run_times": {"this_property": ["HSE06 single point with band energies (12 atoms, 60 k-points, bands at 12 k-points): 59 s on 16 vCPUs (AMD EPYC).", "HSE06+SOC single point with band energies (12 atoms, 60 k-points, bands at 3 k-points): 13 min on 16 vCPUs (Intel Xeon).", "Together these used 3.6 vCPU-hours."]}}